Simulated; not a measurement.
{"formula": "TmPdGa", "space_group": "Pnma", "property": "electric field gradients and quadrupole couplings", "method": {"name": "r²SCAN", "program": "our DFT code", "known_error": "In our tests on 74 crystals, 83 quadrupole couplings of various elements lay typically 10% from the measured ones, and within 25% four times in five, though small ones can be far off."}, "notes": ["The gradients are for atoms at rest. Vzz is the tensor's principal value of largest size. A coupling is the size of eQVzz/h, for the isotope's tabulated quadrupole moment Q (Stone, IAEA, INDC(NDS)-0833, 2021).", "The gradient at Pd is what is left of large parts that cancel. In our repeats of gradients over 0.3 × 10²¹ V/m² that passed our other checks, our DFT code's and VASP's sizes differed by over a quarter at 3 of 36 sites of Pd and 12 of 55 of Pt.", "In our tests on five metals of lanthanides with 4f in the core, each relaxed in both codes, our DFT code's and VASP's gradients at atoms other than the lanthanide and Pt differed by up to a quarter, and small ones and their asymmetries by more.", "Any hyperfine field from the 4f moments of Tm is left out.", "The remaining notes are on the crystal's structure and ground state.", "Tm is calculated as trivalent, with its 4f electrons held in the core, so their moment and levels are left out. Its PAW file is pslibrary's, regenerated with an added f projector that was set by agreement with VASP."], "caution": "Some of these results are doubtful; see the notes after them.", "structure": {"cell": {"a": 6.791, "b": 4.407, "c": 7.551}, "sites": [["Tm", "4c", 0.0151, 0.25, 0.2013], ["Pd", "4c", 0.2797, 0.25, 0.9051], ["Ga", "4c", 0.1799, 0.25, 0.5768]], "relaxed_in": "r²SCAN", "starting_structure": "a calculated one from the Materials Project"}, "values": {"sites": {"Tm": {"Vzz_1e21_V_per_m2": null}, "Pd": {"Vzz_1e21_V_per_m2": 11.6, "asymmetry": 0.29, "isotope": "105Pd", "quadrupole_coupling_size_MHz": 185, "highest_NQR_line_MHz": 54.5}, "Ga": {"Vzz_1e21_V_per_m2": 8.04, "asymmetry": 0.14, "Vzz_axis": "along a (towards a neighbouring Pd)", "isotope": "69Ga", "quadrupole_coupling_size_MHz": 33.2, "highest_NQR_line_MHz": 16.7}}}, "ground_state": {"method": "r²SCAN", "program": "our DFT code", "energy_above_hull_meV_per_atom": 0, "magnetic_order_without_4f_moments": "none"}, "notes_on_the_results": {"notes": ["In 10²¹ V/m², Vzz comes out as +5.01 (asymmetry 0.53) at Tm. That isn't given as a value, since the 4f electrons are frozen as a round shell, which leaves out their own gradient.", "Among the atoms of Ga, Vzz lies along 2 different directions.", "By Löwdin's projections, Ga's p orbital along the axis of Vzz holds 0.74 electrons, and the two across it 0.88 each on average. These counts move charge from anions to cations, so they compare only between sites with like neighbours, and to about 0.03 electron. In our tests an imbalance of under 0.2 electron followed the gradient poorly.", "At Pd, a coarser mesh of k-points may change the gradient by up to a quarter, or by 0.04 × 10²¹ V/m² where it is small.", "The remaining notes are on the crystal's structure and ground state.", "Learned potentials relaxed some other structures of this formula and put them higher, and DFT didn't calculate them, so one may still be lower."]}, "run_times": {"this_property": ["Our DFT code, r²SCAN single point with electric field gradients, 2 runs (12 atoms): 12 s (400 k-points) and 14 s (840 k-points) on 16 vCPUs (AMD EPYC).", "Our DFT code, r²SCAN single point (12 atoms, 400 k-points): 18 s on 16 vCPUs (AMD EPYC).", "Together these used 12 vCPU-minutes."]}}